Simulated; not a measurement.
{"material": "amorphous In₅₀Zn₅₀ oxide", "family": "amorphous oxide semiconductors", "design": {"base": "Zn", "second": "In", "second_percent": 50, "third": null, "third_percent": 0, "fourth": null, "fourth_percent": 0}, "nominal_atomic_percent": {"In": 22.22, "O": 55.56, "Zn": 22.22}, "method": "One cell of this glass, which learned potentials quenched from the melt and DFT then relaxed. One cell's values scatter about the glass's. Springs kept the hot anions from pairing. So fast a quench leaves more disorder than a real glass has, and the composition may really crystallise or unmix. VASP then calculated the cells in r²SCAN+rVV10 at one k-point, without spin. A cell counts as relaxed if no force is over 0.15 eV/Å. A learned potential proposes how the ions follow a strain or a field, and directions in which it slides are pinned. That can leave one cell's modulus a fifth too high. The moduli are Voigt's averages, an upper bound. Neighbours are counted within 1.32 times the cation's usual distance to its three nearest anions, and their means are over the cations. The mean bond length averages each kind of bond's median. The formation energy is from the elements' crystals and molecules, whose runs had their own cutoff and k-meshes, with no correction. The electrons' responses are plain r²SCAN's. ε∞ is from our DFT code, by perturbation theory on a 3×3×3 mesh, with the cells as VASP had relaxed them. The ions' part of κ is VASP's, with Born charges from a finite field at one k-point. The spectrum is VASP's, of independent electrons on a 3×3×3 mesh, with the empty bands raised by HSE06's shift. Tauc's line is fitted where α is 30,000 to 200,000 per cm, and no gap is given where it ends well below the cells' lowest transitions. The index is at 633 nm, from our DFT code's ε∞, with that spectrum's dispersion.", "check_against_measurements": {"summary": "Against measurements on dense films and bulk glasses of oxides and oxynitrides, this method's mean error, and its root-mean-square error in a change, were: density 1% low and 5% (45 cases); Young's modulus 18% low and 21% (29 cases); index 1% high and 3% (34 cases); dielectric constant κ 3% low and 37% (76 cases); Tauc gap 13% low and 23% (31 cases, and 1 with no value). Over amorphous materials of all sorts, they were 1% high and 2% for 50 bond lengths, and 1% high and 13% for 53 coordination numbers. No formation energy or thermal conductivity was compared. Those cases had ε∞ from VASP's finite field at one k-point, so the index and κ with our DFT code's ε∞ haven't been compared with measurements.", "properties": {"density": {"bar": "met", "least_change_taken_as_resolved": "12%"}, "Young's modulus": {"bar": "missed, with an error in a change of 21% (23% among films), against a bar of 11% and 64% for predicting no change", "least_change_taken_as_resolved": "26%"}, "refractive index": {"bar": "missed, with an error in a change of 4.1% among films, against a bar of 3.5% and 19% for predicting no change", "least_change_taken_as_resolved": "7%"}, "dielectric constant κ": {"bar": "missed, with an error in a change of 37% (45% among films), against a bar of 15% and 90% for predicting no change", "least_change_taken_as_resolved": "57%"}, "mean bond length": {"bar": "missed, with an error in a change of 2.7% among films, against a bar of 2% and 22% for predicting no change", "least_change_taken_as_resolved": "4%"}, "mean coordination number": {"bar": "missed, with an error in a change of 13% (15% among films), against a bar of 10% and 69% for predicting no change", "least_change_taken_as_resolved": "17%"}}}, "atoms_in_the_cell": {"In": 22, "O": 55, "Zn": 22}, "density_g_per_cm3": 6.406, "youngs_modulus_gpa": 108.388, "mean_coordination": 4.909, "mean_bond_length_angstrom": 2.092, "formation_energy_ev_per_atom": -1.682, "static_dielectric_constant": 18.596, "refractive_index": 2.213, "bulk_modulus_gpa": 121.31, "shear_modulus_gpa": 40.112, "electronic_dielectric_constant": 4.512, "hse06_gap_between_levels_at_gamma_ev": 2.149, "failures": [], "structure_from_the_learned_potential": {"cubic_cell_side_angstrom": 10.814, "positions_angstrom": {"In": [[8.663, 6.067, 6.511], [8.91, 0.594, 9.905], [0.641, 4.453, 1.276], [5.183, 1.526, 8.086], [3.507, 7.434, 4.606], [6.066, 5.065, 5.181], [6.003, 9.442, 9.894], [7.866, 2.577, 6.546], [2.955, 2.974, 5.619], [2.866, 9.471, 7.825], [9.377, 0.083, 4.236], [6.371, 2.179, 3.71], [4.826, 10.719, 5.289], [3.823, 4.347, 2.871], [0.323, 0.866, 7.461], [5.464, 6.959, 1.739], [0.346, 6.434, 9.36], [1.478, 7.306, 2.003], [4.264, 9.809, 2.165], [9.428, 8.334, 1.333], [7.616, 10.274, 6.802], [8.912, 5.203, 3.382]], "O": [[4.894, 6.121, 3.758], [9.861, 3.667, 2.352], [3.475, 7.883, 2.165], [8.031, 9.609, 0.043], [9.352, 1.075, 6.155], [1.693, 6.143, 0.166], [8.693, 9.277, 2.968], [1.144, 4.961, 8.122], [6.103, 8.752, 2.647], [2.388, 2.908, 3.588], [10.096, 2.105, 8.863], [7.073, 8.67, 8.212], [1.899, 5.316, 2.758], [1.194, 2.578, 6.658], [1.199, 9.881, 6.538], [7.756, 6.494, 4.638], [4.775, 0.741, 3.356], [6.029, 3.314, 7.377], [1.422, 7.629, 4.235], [7.151, 4.799, 9.927], [10.215, 0.857, 0.726], [0.594, 8.991, 0.962], [10.129, 4.604, 10.344], [4.422, 5.161, 0.991], [8.936, 4.166, 7.453], [4.402, 2.246, 9.926], [6.488, 6.07, 6.974], [10.213, 6.509, 2.161], [7.632, 3.706, 4.636], [4.005, 5.402, 8.923], [3.408, 9.53, 4.359], [2.729, 5.169, 5.609], [10.027, 9.943, 8.67], [1.826, 0.213, 9.061], [7.983, 1.057, 2.901], [1.906, 8.053, 9.091], [5.605, 10.724, 0.712], [9.457, 7.265, 10.357], [4.737, 10.213, 8.357], [4.832, 3.479, 4.614], [0.539, 0.096, 3.647], [7.297, 0.836, 8.357], [1.903, 3.161, 10.812], [5.046, 7.763, 10.609], [7.367, 5.779, 1.781], [6.149, 9.105, 5.619], [10.222, 5.211, 5.204], [7.795, 2.214, 0.017], [6.641, 1.029, 5.591], [3.759, 1.218, 6.52], [9.904, 7.207, 7.693], [8.986, 9.226, 5.626], [5.587, 2.996, 1.934], [3.718, 7.678, 6.775], [2.678, 0.288, 1.337]], "Zn": [[10.461, 8.79, 6.798], [0.722, 0.016, 1.74], [1.12, 5.657, 4.541], [8.759, 8.391, 9.018], [0.803, 9.565, 9.917], [3.555, 4.108, 10.311], [6.306, 4.359, 0.795], [8.611, 3.515, 9.404], [7.389, 8.364, 4.201], [0.007, 4.061, 6.697], [2.693, 1.299, 10.428], [1.466, 9.581, 4.597], [5.876, 4.93, 8.488], [2.862, 5.797, 7.418], [9.055, 2.137, 1.599], [5.88, 1.792, 0.386], [3.363, 6.939, 10.162], [2.992, 1.417, 2.803], [5.67, 7.849, 7.06], [8.573, 5.687, 0.225], [0.668, 3.388, 9.304], [7.258, 10.266, 1.869]]}}, "structure_relaxed_by_dft": {"cubic_cell_side_angstrom": 10.789, "positions_angstrom": {"In": [[8.635, 6.074, 6.5], [8.892, 0.6, 9.871], [0.666, 4.403, 1.29], [5.177, 1.523, 8.039], [3.479, 7.374, 4.641], [6.036, 5.053, 5.184], [6.002, 9.424, 9.861], [7.862, 2.575, 6.522], [2.938, 2.97, 5.594], [2.859, 9.441, 7.826], [9.362, 0.097, 4.22], [6.331, 2.175, 3.707], [4.808, 10.676, 5.27], [3.812, 4.336, 2.848], [0.33, 0.857, 7.43], [5.45, 6.944, 1.74], [0.363, 6.412, 9.347], [1.461, 7.286, 2.007], [4.241, 9.774, 2.15], [9.388, 8.322, 1.328], [7.61, 10.235, 6.786], [8.882, 5.197, 3.382]], "O": [[4.876, 6.111, 3.743], [9.848, 3.657, 2.373], [3.454, 7.86, 2.084], [8.016, 9.596, 0.047], [9.348, 1.085, 6.124], [1.688, 6.109, 0.182], [8.68, 9.271, 2.967], [1.147, 4.938, 8.109], [6.085, 8.738, 2.641], [2.359, 2.907, 3.565], [10.063, 2.098, 8.816], [7.068, 8.642, 8.19], [1.895, 5.311, 2.768], [1.204, 2.577, 6.654], [1.224, 9.867, 6.51], [7.724, 6.48, 4.632], [4.753, 0.737, 3.344], [6.019, 3.315, 7.347], [1.407, 7.62, 4.23], [7.147, 4.806, 9.906], [10.183, 0.882, 0.717], [0.578, 8.971, 0.975], [10.117, 4.578, 10.338], [4.413, 5.159, 0.974], [8.91, 4.172, 7.435], [4.397, 2.244, 9.877], [6.474, 6.061, 6.965], [10.167, 6.502, 2.165], [7.605, 3.699, 4.616], [3.998, 5.393, 8.91], [3.416, 9.466, 4.329], [2.739, 5.185, 5.59], [10.0, 9.928, 8.633], [1.818, 0.208, 9.035], [7.95, 1.064, 2.901], [1.9, 8.032, 9.091], [5.573, 10.691, 0.698], [9.449, 7.245, 10.331], [4.727, 10.192, 8.335], [4.805, 3.471, 4.608], [0.548, 0.134, 3.634], [7.279, 0.822, 8.343], [1.907, 3.128, 0.017], [5.071, 7.735, 10.569], [7.346, 5.766, 1.787], [6.134, 9.08, 5.614], [10.18, 5.199, 5.197], [7.765, 2.214, 0.012], [6.625, 1.025, 5.585], [3.741, 1.21, 6.489], [9.917, 7.178, 7.669], [8.985, 9.196, 5.616], [5.549, 2.987, 1.926], [3.693, 7.663, 6.785], [2.666, 0.269, 1.321]], "Zn": [[10.474, 8.757, 6.768], [0.717, 0.03, 1.721], [1.099, 5.648, 4.54], [8.754, 8.353, 8.981], [0.795, 9.538, 9.909], [3.551, 4.088, 10.28], [6.292, 4.341, 0.783], [8.595, 3.519, 9.376], [7.371, 8.346, 4.188], [0.002, 4.053, 6.687], [2.702, 1.284, 10.396], [1.48, 9.581, 4.566], [5.862, 4.928, 8.479], [2.847, 5.79, 7.417], [9.01, 2.153, 1.601], [5.854, 1.78, 0.382], [3.366, 6.916, 10.188], [2.97, 1.406, 2.791], [5.645, 7.83, 7.065], [8.572, 5.667, 0.245], [0.67, 3.363, 9.286], [7.231, 10.256, 1.866]]}}, "run_times": ["r²SCAN response to a field in our DFT code, 4 runs (99 atoms): 29 to 34 s each on one H100."]}